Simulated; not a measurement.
{"formula": "C18H48GeSi4", "space_group": "R3", "property": "effective masses", "method": {"name": "r²SCAN+rVV10 without spin–orbit coupling or phonons, as the bare bands' conductivity masses, averaged over each edge's carriers at 300 K", "program": "The DFT code and BoltzTraP2 26.3.1"}, "notes": ["A carrier's mass is the harmonic mean over directions.", "The distance to the next band is the least at one k-point, among the states within 0.1 eV of the edge.", "A density-of-states mass gives the effective density of states at 300 K, and can lie under the conductivity mass where a band isn't parabolic.", "Coordinates of k are in the reciprocal axes of the conventional cell.", "The remaining notes are on the crystal's structure and ground state.", "In a crystal of molecules, the gap in r²SCAN+rVV10 was typically 35 to 45% narrower than by G₀W₀ in our tests."], "caution": "Some of these results are doubtful; see the notes after them.", "values": {"electron_mass_mₑ": 1.0, "electron_masses_by_direction_mₑ": {"in the ab plane": 0.9, "along c": 1.5}, "electron_density_of_states_mass_mₑ": 1.0, "effective_density_of_conduction_states_at_300_K_per_cm3": 2.6e+19, "conduction_bottom_at": "Γ", "distance_to_the_next_conduction_band_eV": 0.38, "hole_mass_mₑ": 12, "hole_masses_by_direction_mₑ": {"in the ab plane": 13, "along c": 10}, "hole_density_of_states_mass_mₑ": 8.9, "effective_density_of_valence_states_at_300_K_per_cm3": 6.7e+20, "valence_top_at": "near k = (0, 0, 0.83)", "distance_to_the_next_valence_band_eV": 0.0}, "structure": {"cell": {"a": 14.268, "c": 10.678}, "sites": [["Ge", "3a", 0, 0, -0.0027], ["Si", "3a", 0, 0, 0.2229], ["Si", "9b", 0.0598, 0.8864, 0.3083], ["C", "9b", 0.0229, 0.1422, 0.9378], ["C", "9b", 0.0281, 0.8661, 0.4805], ["C", "9b", 0.0515, 0.2622, 0.2898], ["C", "9b", 0.055, 0.1662, 0.8002], ["C", "9b", 0.0856, 0.6717, 0.9036], ["C", "9b", 0.1833, 0.4387, 0.6316], ["H", "9b", -0.0062, 0.1051, 0.7386], ["H", "9b", -0.008, 0.4299, 0.999], ["H", "9b", 0.0147, 0.7483, 0.138], ["H", "9b", 0.0088, 0.642, 0.9535], ["H", "9b", 0.0401, 0.2753, 0.1915], ["H", "9b", 0.0385, 0.8681, 0.7794], ["H", "9b", 0.0554, 0.9422, 0.53], ["H", "9b", 0.0689, 0.8261, 0.5223], ["H", "9b", 0.0635, 0.2443, 0.7737], ["H", "9b", 0.0896, 0.2028, 0.9951], ["H", "9b", 0.1057, 0.4118, 1.0028], ["H", "9b", 0.1045, 0.3715, 0.6028], ["H", "9b", 0.1309, 0.7598, 0.9125], ["H", "9b", 0.1854, 0.1267, 0.4972], ["H", "9b", 0.194, 0.4287, 0.7309], ["H", "9b", 0.185, 0.7547, 0.5807]], "relaxed_in": "r²SCAN+rVV10", "starting_structure": "a measured one from the Crystallography Open Database"}, "ground_state": {"method": "r²SCAN+rVV10", "program": "dft", "energy_above_hull_meV_per_atom": 71, "magnetic_order": "none"}, "notes_on_the_results": {"on_the_method": {"known_error": "We have no test on crystals of molecules or on bands as narrow as its holes', whose masses depend strongly on the functional, and whose real carriers often hop as small polarons."}}, "run_times": {"this_property": ["r²SCAN+rVV10 single point with band energies, 6 runs (71 atoms, 3×3×3 k-mesh): from 8 s (bands at 1 k-point) to 1.7 min (bands at 320 k-points) on 16 vCPUs, summing to 4.9 min.", "BoltzTraP2, band interpolation and Boltzmann transport (71 atoms, 6 bands, 227 irreducible k-points): 2 s on 4 vCPUs (Intel Xeon).", "Together these used 79 vCPU-minutes."]}}